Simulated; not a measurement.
{"formula": "Sr3Pt7Au2", "space_group": "R-3m", "property": "Mössbauer parameters", "of": {"nucleus": "197Au"}, "method": {"name": "r²SCAN", "program": "dft", "known_error": "Those of linear gold(I) were 11 to 38% too small, and those of square-planar gold(III) up to 1.9 mm/s off, most of all where the measured one is near zero."}, "notes": ["Spin–orbit coupling is left out, which can move the gradients at and beside Pt and Au. In our tests it moved some heavy elements' by next to nothing, and Bi's in Bi₂Se₃ by over half.", "The line was fitted to shifts from −1.47 to +2.45 mm/s, so one outside that range may be further off."], "structure": {"cell": {"a": 5.515, "c": 27.004}, "sites": [["Sr", "3a", 0, 0, 0], ["Sr", "6c", 0, 0, 0.1412], ["Pt", "3b", 0, 0, 0.5], ["Pt", "18h", 0.1658, 0.8342, 0.2486], ["Au", "6c", 0, 0, 0.3327]], "relaxed_in": "r²SCAN", "starting_structure": "a calculated one from the Alexandria database"}, "values": {"sites": {"Au": {"isomer_shift_mm_per_s": null, "quadrupole_splitting_mm_per_s": -2.9, "Vzz_1e21_V_per_m2": -27.4, "asymmetry": 0, "Vzz_axis": "along c"}}}, "ground_state": {"method": "r²SCAN", "program": "dft", "energy_above_hull_meV_per_atom": 0, "magnetic_order": "none"}, "notes_on_the_results": {"notes": ["The parameters are for atoms at rest. Velocities are for the γ ray of 77.3 keV. The splitting has the sign of eQVzz, for the ground level's tabulated quadrupole moment Q of +547 mb (Stone, IAEA, INDC(NDS)-0833, 2021).", "At Au the isomer shift comes out as +2.50 mm/s.", "By Löwdin's projections in the DFT code, Au's d orbitals hold 9.67 electrons, and dxy + dx²−y² − (dxz + dyz)/2 − dz² is +0.07, with z along the axis of Vzz. These counts move charge from anions to cations, so they compare only between sites with like neighbours, and to about 0.03 electron. A positive imbalance makes Vzz more positive, but uneven p orbitals, which aren't counted, often outweigh it.", "The isomer shift is against a source in Pt, from the density at the nucleus by a straight line that is fitted to the measured shifts of 12 sites. It misses those by nearly a fifth of their range, so the shift isn't given as a value."]}, "run_times": {"this_property": ["r²SCAN single point with electric field gradients (12 atoms, 864 k-points): 58 s on 4 vCPUs (Intel Xeon).", "r²SCAN single point with electric field gradients on a coarser k-mesh as a check (12 atoms, 392 k-points): 48 s on 4 vCPUs (Intel Xeon).", "r²SCAN single point (12 atoms, 392 k-points): 47 s on 4 vCPUs (Intel Xeon).", "Together these used 10 vCPU-minutes."]}}